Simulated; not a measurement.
{"formula": "BaGeO3", "space_group": "C2/c", "property": "effective masses", "method": {"name": "r²SCAN without spin–orbit coupling or phonons, as the bare bands' conductivity masses, averaged over each edge's carriers at 300 K", "program": "The DFT code and BoltzTraP2 26.3.1", "known_error": "We have no test on bands as narrow as its holes', whose masses depend strongly on the functional, and whose real carriers often hop as small polarons, while in our tests the electrons' masses of 12 semiconductors were 8% off HSE06's."}, "notes": ["A carrier's mass is the harmonic mean over directions.", "The distance to the next band is the least at one k-point, among the states within 0.1 eV of the edge.", "Coordinates of k are in the reciprocal axes of the conventional cell.", "The remaining notes are on the crystal's structure and ground state.", "The gap in r²SCAN is typically 20 to 30% too narrow, by our tests."], "values": {"electron_mass_mₑ": 0.47, "electron_masses_by_direction_mₑ": {"at 7° from the normal to the ab plane": 0.49, "across that direction": 0.46}, "electron_density_of_states_mass_mₑ": 0.46, "effective_density_of_conduction_states_at_300_K_per_cm3": 7.9e+18, "conduction_bottom_at": "Γ", "distance_to_the_next_conduction_band_eV": 1.12, "hole_mass_mₑ": 13, "hole_masses_by_direction_mₑ": {"at 9° from [10−1]": 10, "along b": 15, "along [101]": 16}, "hole_density_of_states_mass_mₑ": 13, "effective_density_of_valence_states_at_300_K_per_cm3": 1.2e+21, "valence_top_at": "zone-boundary point k = (0.5, 0.5, 0)", "distance_to_the_next_valence_band_eV": 0.0}, "structure": {"cell": {"a": 13.221, "b": 7.651, "c": 11.681, "beta": 111.69}, "sites": [["Ba", "4c", 0.25, 0.25, 0], ["Ba", "8f", 0.0869, 0.2404, 0.4993], ["Ge", "4e", 0, 0.8319, 0.25], ["Ge", "8f", 0.1243, 0.4577, 0.2468], ["O", "4e", 0, 0.3635, 0.25], ["O", "8f", 0.0479, 0.069, 0.8919], ["O", "8f", 0.1093, 0.3078, 0.7484], ["O", "8f", 0.1253, 0.409, 0.1037], ["O", "8f", 0.2212, 0.4085, 0.3885]], "relaxed_in": "r²SCAN", "starting_structure": "a calculated one from the Alexandria database"}, "ground_state": {"method": "r²SCAN", "program": "dft", "energy_above_hull_meV_per_atom": 0, "magnetic_order": "none"}, "run_times": {"this_property": ["r²SCAN single point with band energies, 6 runs (30 atoms, 18 k-points): from 11 s (bands at 30 k-points) to 58 s (bands at 320 k-points) on 16 vCPUs (AMD EPYC), summing to 4.0 min.", "BoltzTraP2, band interpolation and Boltzmann transport (30 atoms, 15 bands, 532 irreducible k-points): 16 s on 4 vCPUs (AMD EPYC).", "Together these used 66 vCPU-minutes."]}}